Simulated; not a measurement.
{"formula": "HfMo2O8", "space_group": "P-31c", "property": "point defect", "of": {"defect": "O vacancy", "site": ["O", "12i", 0.1634, 0.4966, 0.1307]}, "method": {"name": "HSE06 supercell at one k-point, with the atoms held where r²SCAN+rVV10 left them after a search in PBEsol, and corrected for its size", "program": "VASP 6.6.1, with our DFT code for the band gap and the permittivities, and pydefect 0.10.1 for the correction", "known_error": "Seven anion vacancies' levels were 0.5 eV from measured ones on average."}, "notes": ["In such a compound of Mo, HSE06's gap may be too wide as well as too narrow, and the levels' depths err with it.", "The remaining notes are on the crystal's structure and ground state.", "A real form can lie above another if it is made at high pressure or temperature. DFT can also misrank two forms, as r²SCAN puts rutile above anatase, and hcp Co above bcc.", "In a wide-gap oxide of Ti, V, Nb, Ta, Mo or W, the gap in r²SCAN+rVV10 is typically 0 to 15% below the measured edge of absorption, by our tests."], "caution": "Some of these results are doubtful; see the notes after them.", "values": {"host_band_gap_eV": 4.67, "stable_charges": [2, 1, 0], "further_charges_may_be_stable": true, "transition_levels": [{"charges": "+2/+1", "above_valence_band_eV": 3.71, "below_conduction_band_eV": 0.95}, {"charges": "+1/0", "above_valence_band_eV": null, "below_conduction_band_eV": null}]}, "structure": {"cell": {"a": 10.069, "c": 11.401}, "sites": [["Hf", "2b", 0, 0, 0], ["Hf", "4f", "1/3", "2/3", 0.0296], ["Mo", "12i", 0.0166, 0.3429, 0.6529], ["O", "12i", 0.0052, 0.1693, 0.1047], ["O", "12i", 0.0514, 0.3643, 0.8001], ["O", "12i", 0.1634, 0.4966, 0.1307], ["O", "12i", 0.1618, 0.5008, 0.5721]], "relaxed_in": "r²SCAN+rVV10", "starting_structure": "a calculated one from the Materials Project"}, "ground_state": {"method": "r²SCAN+rVV10", "program": "our DFT code", "energy_above_hull_meV_per_atom": 22, "magnetic_order": "none"}, "notes_on_the_results": {"notes": ["Charges from +2 to 0 were calculated, in a supercell of 66 atoms whose images lie 10.1 Å apart. There, at one mean-value k-point, away from Γ, VASP relaxed eight defect structures with PBEsol, and then, with r²SCAN+rVV10, the best at each charge that the defect held. A relaxation stops, often at its first step in the second functional, once it is predicted to gain under 4 meV more in the first or 8 meV in the second, and that gain is counted. One that runs out of steps may have up to 50 meV left. The size correction (after Kumagai and Oba) uses a static permittivity of 7.2 to 13.3 by axis. Of two sites it is on the one that is lowest at a charge of +2, by 0.86 eV in PBEsol. Its other charges were started only there, and on another site its levels may differ. Of the four sites that O has, only three were calculated.", "VASP then ran HSE06 on three of the defect's structures and on the perfect cell, with the atoms held. Those are the states that were stable in r²SCAN or might become so, and the hybrid hasn't tested any other charge. The valence-band top is the perfect cell's highest level, moved by r²SCAN's step from its k-point to the true top, and the gap of 4.7 eV is HSE06's by our DFT code. These values leave out spin–orbit coupling, which narrows the ground state's gap by 0.07 eV.", "A carrier that is widely spread in r²SCAN isn't shown to be localised in the hybrid. In so small a cell its exchange with itself and the size correction then make its level too deep, so that isn't settled.", "As the Fermi level rises through the gap, the defect's charge goes from +2 to +1, then 0. (+2/+1) lies 3.71 eV above the valence-band top and 0.95 eV below the conduction-band bottom. (+1/0) isn't settled, and came out 4.40 eV above the valence-band top and 0.26 eV below the conduction-band bottom. No negative state was found to be stable in the gap.", "Counting from the valence-band top, the study from r²SCAN+rVV10's energies, in the same gap, has (+2/+1) at 3.16 eV; (+1/0) not settled. That study's energy at a charge of +1 isn't plain r²SCAN's, whose self-interaction tends to spread a carrier. The trapped electron's energy is taken from its orbital, as calculated in the same structure without that carrier.", "At a charge of +2, its nearest Mo (at first 1.78 Å away) moves about 0.85 Å outwards, and its nearest Hf (at first 2.06 Å away) moves about 0.3 Å outwards. At a charge of +1, with one unpaired electron and 77% of the atoms' spin on one Mo, its nearest Mo (at first 1.78 Å away) moves about 0.85 Å outwards, and its nearest Hf (at first 2.06 Å away) moves about 0.3 Å outwards. At a charge of 0, its nearest Mo (at first 1.78 Å away) moves about 0.3 Å inwards, and its nearest Hf (at first 2.06 Å away) moves about 0.05 Å inwards.", "At a charge of +1, HSE06 leaves a force of 1.1 eV/Å, net of any in the perfect cell, on an atom, so that state might gain up to some tenths of an eV by relaxing. With self-interaction taken out, the study in r²SCAN traps an electron 1.51 eV from the conduction-band bottom, at a charge of +1. Methods can differ by half an eV or more on such a carrier, even on one structure.", "It didn't settle on every site, so a lower one may have been missed. No run was made at a negative charge, since the search stops where PBEsol shows no level of the defect's own for more electrons, so such a state isn't ruled out.", "The remaining notes are on the crystal's structure and ground state.", "The crystal lies 22 meV per atom above another structure of this formula, one from the Materials Project in space group C2/c."]}, "run_times": {"this_property": ["Our DFT code, r²SCAN single point (66 atoms, 12 k-points): 25 s on 4 vCPUs (AMD EPYC).", "Our DFT code, r²SCAN single point (66 atoms, 4×4×4 k-mesh): 26 s on 16 vCPUs (AMD EPYC).", "Our DFT code, r²SCAN single point with band energies, 3 runs (66 atoms): from 20 s (12 k-points, bands at 10 k-points) to 33 s (12 k-points, bands at 13 k-points) on 16 vCPUs (AMD EPYC), summing to 75 s.", "Our DFT code, HSE06 single point with band energies (66 atoms, 2×2×2 k-mesh, bands at 1 k-point): 5.0 min on 32 vCPUs (AMD EPYC).", "Our DFT code, r²SCAN DFPT Γ-point phonons, permittivity and Born charges with their ground state (66 atoms, 12 k-points, further k-points of its own for the field's response): 7.9 min on 16 vCPUs (AMD EPYC).", "pydefect, finite-size charge corrections, 16 runs: 2 to 5 s each on 4 vCPUs, summing to 43 s.", "Its runs, timed or not, include those on the perfect crystal, and the semilocal search for the defect's structures."]}}